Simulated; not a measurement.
{"formula": "TaVPdAu", "space_group": "P4mm", "property": "Mössbauer parameters", "of": {"nucleus": "197Au"}, "method": {"name": "r²SCAN", "program": "dft", "known_error": "Those of linear gold(I) were 11 to 38% too small, and those of square-planar gold(III) up to 1.9 mm/s off, most of all where the measured one is near zero. These runs use the DFT code's usual PAW data, as the ground state did."}, "notes": ["The hyperfine field rests on the calculated magnetic order, leaves out its orbital and dipolar parts, which can be as large, and isn't given as a value. It has hardly been tested at this nucleus, and may be several times off.", "Spin–orbit coupling is left out, which can move the gradients at and beside Ta and Au. In our tests it moved some heavy elements' by next to nothing, and Bi's in Bi₂Se₃ by over half.", "The gradients are those of the magnetic state, whose order, uneven filling of the orbitals or slight distortion can give a site a gradient or an asymmetry that the structure's symmetry forbids.", "A range runs over a site's atoms, which the magnetic state makes differ.", "The line was fitted to shifts from −1.47 to +2.45 mm/s, so one outside that range may be further off.", "The remaining notes are on the crystal's structure and ground state.", "r²SCAN can give a metal moments that are too large, or that the real one lacks, and can choose the wrong order."], "caution": "The crystal's structure or ground state is in some doubt; see the notes after the results.", "structure": {"cell": {"a": 3.277, "c": 5.987}, "sites": [["Ta", "1a", 0, 0, 0], ["V", "1b", 0.5, 0.5, 0.2587], ["Pd", "1b", 0.5, 0.5, 0.7642], ["Au", "1a", 0, 0, 0.4959]], "relaxed_in": "r²SCAN", "starting_structure": "a calculated one from the Alexandria database"}, "values": {"sites": {"Au": {"isomer_shift_mm_per_s": null, "quadrupole_splitting_mm_per_s": {"from": -1.65, "to": -1.37}, "Vzz_1e21_V_per_m2": {"from": -15.5, "to": -12.2}, "asymmetry": {"from": 0.11, "to": 0.56}, "Vzz_axis": "along c (towards a neighbouring Ta)", "contact_hyperfine_field_T": null}}}, "ground_state": {"method": "r²SCAN", "program": "dft", "energy_above_hull_meV_per_atom": 28, "magnetic_order": "antiferromagnetic"}, "notes_on_the_results": {"notes": ["The parameters are for atoms at rest. Velocities are for the γ ray of 77.3 keV. The splitting has the sign of eQVzz, for the ground level's tabulated quadrupole moment Q of +547 mb (Stone, IAEA, INDC(NDS)-0833, 2021).", "At Au the isomer shift comes out as +3.90 to +3.96 mm/s.", "At Au the calculation gives a contact hyperfine field of size 0.0 to 81.3 T.", "By Löwdin's projections in the DFT code, Au's d orbitals hold 9.61 electrons, and dxy + dx²−y² − (dxz + dyz)/2 − dz² is +0.06, with z along the axis of Vzz. These counts move charge from anions to cations, so they compare only between sites with like neighbours, and to about 0.03 electron. A positive imbalance makes Vzz more positive, but uneven p orbitals, which aren't counted, often outweigh it.", "The isomer shift is against a source in Pt, from the density at the nucleus by a straight line that is fitted to the measured shifts of 12 sites. It misses those by nearly a fifth of their range, so the shift isn't given as a value.", "The remaining notes are on the crystal's structure and ground state.", "A non-collinear magnetic order, of which none was calculated, is likely to be lower.", "In its magnetic order, a distortion strains the crystal by up to 1.1% and shifts atoms by up to 0.02 Å, which is averaged out in the structure that is given."]}, "run_times": {"this_property": ["r²SCAN single point with electric field gradients (16 atoms, 720 k-points, spin-polarised): 3.9 min on 16 vCPUs (Intel Xeon).", "r²SCAN single point with electric field gradients on a coarser k-mesh as a check (16 atoms, 360 k-points, spin-polarised): 2.7 min on 16 vCPUs (Intel Xeon).", "r²SCAN single point (16 atoms, 864 k-points, spin-polarised): 4.1 min on 16 vCPUs (Intel Xeon).", "Together these used 2.9 vCPU-hours."]}}